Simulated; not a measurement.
{"formula": "Sc10C3Bi4", "space_group": "I4/mmm", "property": "relaxed structure and formation energy", "method": {"name": "r²SCAN", "program": "dft", "known_error": "On compounds other than oxides and halides in our tests, it missed measured formation enthalpies by 0.06 eV per atom and volumes by 1.6% on average. Its competing phases and elements may have used any of our builds. Put on one zero, their energies agreed within 0.13 meV per atom in nine of ten, but about one magnetic run in fifty ended in another state."}, "notes": ["A learned potential took the relaxation's first steps, and DFT finished it. No distortion of lower symmetry was looked for, except any that an order of spins or orbitals brings, so the crystal may be unstable against one.", "The values with spin–orbit coupling rest on a further run, with no atom moved. All the others leave it out. In our tests on four compounds of Pb, formation energies lay 0.12 eV per atom below measured enthalpies on average without the coupling, and 0.03 below with it.", "The hull is built from a list of measured and predicted phases of these elements, in the same method. Most of those were relaxed by a learned potential and then loosely by DFT, which in a few left the potential's cell as it was.", "In our tests the cohesive energies of 22 transition metals missed by 0.4 eV per atom on average, and a compound carries its elements' errors in proportion.", "Without spin–orbit coupling, which lowers free atoms of Tl, Pb, Bi and Po, the cohesive energy is too high.", "The states at the Fermi level are averaged over about 0.1 eV.", "A label such as Sc1 counts that element's sites, in the structure's order.", "The formation energy is relative to hcp Sc (ferromagnetic in r²SCAN, unlike the real metal; the moments lower that metal by about 40 meV per Sc atom), graphite and rhombohedral Bi.", "Our list of phases has no other structure of this formula, so none was compared."], "values": {"formation_energy_eV_per_atom": -0.791, "energy_above_hull_meV_per_atom": 0, "cohesive_energy_eV_per_atom": 5.04, "band_gap_eV": 0.0, "states_at_fermi_level_per_eV_per_atom": 0.69, "unenhanced_sommerfeld_coefficient_mJ_per_K2_per_mol_of_atoms": 1.62, "density_g_per_cm3": 6.4, "volume_Å3_per_atom": 20.18, "magnetic_order": "none", "formation_energy_with_spin_orbit_eV_per_atom": -0.768, "band_gap_with_spin_orbit_eV": 0.0, "states_at_fermi_level_with_spin_orbit_per_eV_per_atom": 0.68, "dimensions_of_bonding": 3, "is_polar": false, "nearest_neighbours_Å": {"Sc–C": 2.22, "Sc–Bi": 3.09}, "neighbours": {"Sc1, Sc2 and Sc4": "2 C at 2.27 to 2.30 Å (179 to 180° apart), 8 Sc at 3.20 to 3.22 Å and 4 Bi at 3.17 to 3.22 Å", "Sc3": "1 C at 2.22 Å, 5 Bi (1 at 3.09 and 4 at 3.21 Å) and 4 Sc at 3.20 Å", "C1 and C2": "6 Sc at 2.22 to 2.30 Å [CSc₆ octahedron]", "Bi1": "9 Sc (1 at 3.09, 4 at 3.17 and 4 at 3.21 Å)", "Bi2": "12 Sc (8 at 3.21 and 4 at 3.22 Å) [cuboctahedron]"}, "lowest_mixture_of_other_formulas": [{"formula": "Sc3CBi", "space_group": "Pm-3m", "share_of_atoms": 0.588, "formation_energy_eV_per_atom": -0.765, "structure_is_from": "OQMD"}, {"formula": "Sc4CBi2", "space_group": "I4/mmm", "share_of_atoms": 0.412, "formation_energy_eV_per_atom": -0.828, "structure_is_from": "OQMD"}], "energy_above_that_mixture_meV_per_atom": 0}, "structure": {"cell": {"a": 4.538, "c": 33.305}, "sites": [["Sc", "4c", 0, 0.5, 0], ["Sc", "4e", 0, 0, 0.0685], ["Sc", "4e", 0, 0, 0.2042], ["Sc", "8g", 0, 0.5, 0.1366], ["C", "2a", 0, 0, 0], ["C", "4e", 0, 0, 0.1375], ["Bi", "4e", 0, 0, 0.2968], ["Bi", "4e", 0, 0, 0.4316]], "relaxed_in": "r²SCAN", "before_relaxation": {"source": "a calculated one from the Alexandria database", "space_group": "I4/mmm", "cell": {"a": 4.556, "c": 33.473}, "sites": [["Sc", "4c", 0, 0.5, 0], ["Sc", "4e", 0, 0, 0.0685], ["Sc", "4e", 0, 0, 0.2037], ["Sc", "8g", 0, 0.5, 0.1365], ["C", "2a", 0, 0, 0], ["C", "4e", 0, 0, 0.1373], ["Bi", "4e", 0, 0, 0.2965], ["Bi", "4e", 0, 0, 0.4317]]}}, "notes_on_the_results": {"notes": ["The relaxed crystal is itself among the listed phases, one from Alexandria.", "No lower state came from starting with parallel or opposed spins. The first, coarse run had moments, which died in the relaxation."]}, "run_times": {"relaxation_and_ground_state": ["The learned potential PET-MAD, first guess at the structure, which DFT may not use (17 atoms): 11 s on 4 vCPUs (Intel Xeon).", "r²SCAN single point, 9 runs: from 11 s (17 atoms, 128 k-points, light settings) to 2.0 min (17 atoms, 128 k-points, spin-polarised, light settings) on 4 vCPUs, summing to 8.5 min.", "r²SCAN single point, 3 runs (17 atoms, 128 k-points, spin-polarised, light settings): 8 to 15 s each on 16 vCPUs, summing to 32 s.", "r²SCAN relaxation, 2 runs (17 atoms, 128 k-points, spin-polarised, 5 steps): 23 to 31 s each on 16 vCPUs (AMD EPYC).", "r²SCAN single point with band energies (17 atoms, 144 k-points, bands at 91 k-points): 56 s on 4 vCPUs (Intel Xeon 6975P-C).", "r²SCAN single point with density of states (17 atoms, 81 k-points, 648-point k-mesh for the density of states): 4 s on one H100 GPU.", "r²SCAN+SOC single point with density of states (17 atoms, 81 k-points, 648-point k-mesh for the density of states): 30 s on 16 vCPUs (AMD EPYC).", "Together these used 69 vCPU-minutes and 4 s of an H100."]}}